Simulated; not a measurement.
{"formula": "Ti3In", "space_group": "I4/mmm", "property": "relaxed structure and formation energy", "method": {"name": "r²SCAN", "program": "dft", "known_error": "On alloys and other crystals with few anions or none in our tests, it missed measured formation enthalpies by 0.05 eV per atom and volumes by 1.5% on average. Its competing phases and elements may have used any of our builds. Put on one zero, their energies agreed within 0.13 meV per atom in nine of ten, but about one magnetic run in fifty ended in another state."}, "notes": ["A learned potential took the relaxation's first steps, and DFT finished it. No distortion of lower symmetry was looked for, except any that an order of spins or orbitals brings, so the crystal may be unstable against one.", "The hull is built from a list of measured and predicted phases of these elements, in the same method. Most of those were relaxed by a learned potential and then loosely by DFT, which in a few left the potential's cell as it was.", "In our tests the cohesive energies of 22 transition metals missed by 0.4 eV per atom on average, and a compound carries its elements' errors in proportion.", "The states at the Fermi level are averaged over about 0.1 eV.", "A label such as Ti1 counts that element's sites, in the structure's order.", "The formation energy is relative to ω-Ti (lower in r²SCAN than its usual form) and tetragonal In.", "The relaxed crystal is itself among the listed phases, one from the Materials Project.", "r²SCAN can give a metal moments that are too large, or that the real one lacks, and can choose the wrong order."], "caution": "Some of these results are doubtful; see the notes after them.", "structure": {"cell": {"a": 4.066, "c": 8.83}, "sites": [["Ti", "2a", 0, 0, 0], ["Ti", "4d", 0, 0.5, 0.25], ["In", "2b", 0, 0, 0.5]], "relaxed_in": "r²SCAN", "before_relaxation": {"source": "a calculated one from the Open Quantum Materials Database", "space_group": "I4/mmm", "cell": {"a": 4.055, "c": 8.727}, "sites": [["Ti", "2a", 0, 0, 0], ["Ti", "4d", 0, 0.5, 0.25], ["In", "2b", 0, 0, 0.5]]}}, "values": {"formation_energy_eV_per_atom": -0.197, "energy_above_hull_meV_per_atom": 0, "cohesive_energy_eV_per_atom": 4.31, "band_gap_eV": 0.0, "states_at_fermi_level_per_eV_per_atom": 0.62, "unenhanced_sommerfeld_coefficient_mJ_per_K2_per_mol_of_atoms": 1.46, "density_g_per_cm3": 5.88, "volume_Å3_per_atom": 18.25, "magnetic_order": "antiferromagnetic", "kind_of_order_is_decided_in_this_method": true, "net_moment_μB_per_formula_unit": 0.0, "dimensions_of_bonding": 3, "is_polar": false, "nearest_neighbours_Å": {"Ti–In": 2.88, "Ti–Ti": 2.88}, "neighbours": {"Ti1": "4 In at 2.88 Å and 8 Ti at 3.00 Å [cuboctahedron]", "Ti2": "8 Ti (4 at 2.88 and 4 at 3.00 Å) and 4 In at 3.00 Å [cuboctahedron]", "In": "12 Ti (4 at 2.88 and 8 at 3.00 Å) [cuboctahedron]"}, "lowest_mixture_of_other_formulas": [{"formula": "Ti5In", "space_group": "Cmmm", "share_of_atoms": 0.5, "formation_energy_eV_per_atom": -0.124, "structure_is_from": "Alexandria"}, {"formula": "Ti2In", "space_group": "I4/mmm", "share_of_atoms": 0.5, "formation_energy_eV_per_atom": -0.227, "structure_is_from": "OQMD"}], "energy_above_that_mixture_meV_per_atom": -21}, "notes_on_the_results": {"notes": ["Another structure of this formula, one from the Materials Project in space group Pm-3m, lies 3 meV per atom above the crystal, which counts as a tie, and its volume is about 2% larger.", "Another structure of this formula, one from the Materials Project in space group P6_3/mmc, lies 20 meV per atom above the crystal.", "In its magnetic order, a distortion strains the crystal by up to 1.5% and shifts atoms by up to 0.02 Å, which is averaged out in the structure that is given."]}, "run_times": {"relaxation_and_ground_state": ["The learned potential PET-MAD, first guess at the structure, which DFT may not use (4 atoms): 10 s on 4 vCPUs (AMD EPYC).", "r²SCAN single point (4 atoms, 128 k-points, spin-polarised): 60 s on 4 vCPUs (Intel Xeon).", "r²SCAN relaxation (4 atoms, 600 k-points, spin-polarised, 5 steps): 8 s on 4 vCPUs (AMD EPYC).", "r²SCAN relaxation, 2 runs (spin-polarised): 9 s (8 atoms, 288 k-points, 5 steps) and 22 s (4 atoms, 3,200 k-points, 4 steps) on 16 vCPUs.", "r²SCAN single point, 9 runs (light settings): from 5 s (4 atoms, 432 k-points) to 28 s (8 atoms, 216 k-points, spin-polarised) on 4 vCPUs (Intel Xeon), summing to 2.2 min.", "r²SCAN single point, 3 runs (8 atoms, spin-polarised): from 8 s (256 k-points, light settings) to 20 s (1,600 k-points) on 16 vCPUs, summing to 37 s.", "r²SCAN single point with band energies (8 atoms, 1,600 k-points, bands at 432 k-points, spin-polarised): 44 s on 16 vCPUs (Intel Xeon).", "Together these used 44 vCPU-minutes."]}}